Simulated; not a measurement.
{"formula": "Y3InTe6", "space_group": "Cmc2_1", "property": "spin–orbit splittings at the band edges", "method": {"name": "r²SCAN with spin–orbit coupling", "program": "dft", "known_error": "In our tests on 11 semiconductors with no atom heavier than tellurium, r²SCAN's split-off energies were typically 5% under the measured ones (in Carrier and Wei, arXiv:cond-mat/0403409), while its gaps are usually too narrow, and its spin splittings have had only one test against measurement (Sakano et al., arXiv:1205.3005)."}, "notes": ["The bands, and so the gap, were made self-consistent with spin–orbit coupling, with no atom moved.", "Coordinates of k are in the reciprocal axes of the conventional cell.", "The remaining notes are on the crystal's structure and ground state.", "Without spin–orbit coupling, a narrow gap in r²SCAN+rVV10 of a compound of Sb, Te, Hg or Tl can be too wide as well as too narrow.", "With spin–orbit coupling a gap in r²SCAN+rVV10 is usually too narrow, so it needn't be nearer the real one than the gap without."], "caution": "The crystal's structure or ground state is in some doubt; see the notes after the results.", "values": {"r²SCAN_gap_without_the_coupling_eV": 1.02, "r²SCAN_gap_with_the_coupling_eV": 0.9, "valence_top_at": "Γ", "conduction_bottom_at": "near k = (0, 0, 0.33)", "valence_spin_splitting_meV": 0, "valence_spin_splitting_coefficient_α_eV_Å": 0.07, "conduction_spin_splitting_meV": 0}, "structure": {"cell": {"a": 12.069, "b": 14.922, "c": 7.32}, "sites": [["Y", "4a", 0, 0.0923, 0], ["Y", "8b", 0.1825, 0.4037, 0.108], ["In", "4a", 0, 0.2935, 0.6355], ["Te", "4a", 0, 0.2769, 0.2596], ["Te", "4a", 0, 0.4655, 0.8019], ["Te", "8b", 0.1641, 0.0391, 0.3008], ["Te", "8b", 0.1759, 0.2262, 0.8424]], "relaxed_in": "r²SCAN+rVV10", "starting_structure": "a calculated one from the Alexandria database"}, "ground_state": {"method": "r²SCAN+rVV10", "program": "dft", "energy_above_hull_meV_per_atom": 50, "magnetic_order": "none"}, "notes_on_the_results": {"notes": ["Without the coupling, neither edge is a threefold level that lies clear of the other bands, so no split-off energy is given.", "Spins at the valence edge: the band's two branches lie within 1 meV of each other. Near Γ they part by 2αk, with a linear coefficient α of 0.07 eV Å along [1 0 0] and next to nothing across it. The spins keep mostly to one axis, along [0 1 0]. Their component along it makes up 100% of their squared length, with each direction of k weighted by its splitting squared. Rashba's pattern makes up 56% of the spins' squared length, with the same weights.", "Spins at the conduction edge: the band's two branches lie within 1 meV of each other. The edge lies 0.143 Å⁻¹ from the zone-boundary point k = (0, 0, 0.5), where time reversal makes them meet, and 173 meV lower than the band there. That is more than the splitting, so the edge has been moved by something else, and no linear coefficient describes it.", "The remaining notes are on the crystal's structure and ground state.", "The ground state's band edges weren't searched for again with spin–orbit coupling, so its gap with that may be too wide."]}, "run_times": {"this_property": ["r²SCAN single point, 2 runs (20 atoms): 20 s (16 k-points) and 60 s (54 k-points) on 4 vCPUs (AMD EPYC).", "r²SCAN single point with band energies, 2 runs (20 atoms, 16 k-points): 19 s (bands at 24 k-points) and 32 s (bands at 48 k-points) on 16 vCPUs (AMD EPYC).", "r²SCAN single point with band energies (20 atoms, 16 k-points, bands at 11 k-points): 39 s on 4 vCPUs (AMD EPYC).", "r²SCAN+SOC single point with band energies (20 atoms, 16 k-points, with a search for the band edges over many further k-points): 3.5 min on 16 vCPUs (AMD EPYC).", "Together these used 77 vCPU-minutes."]}}